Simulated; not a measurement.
{"material": "AlN with B on 4.17% of the cation sites, as a (0001) film at 0% biaxial strain", "wanted": "its permittivity, stiffness and piezoelectric constants", "series": ["AlN with n B on cation sites, in a cell of 48 formula units, as a film at 0% strain: the number n changes", "AlN with 2 B on cation sites, in a cell of 48 formula units, as a film: the strain changes"], "method": "Plane-wave PAW DFT in our DFT code, at 0 K, in a neutral periodic cell of 48 formula units, Al46B2N48, with a smooth cutoff centred at 570 eV (510 in HSE06). Structures were searched with the learned potential PET-MAD, and relaxed on the forces of r²SCAN+rVV10. The cations are in one fixed quasi-random arrangement. The film is a bulk cell with no surfaces, whose plane is held at this strain from the same composition's stress-free wurtzite phase (positive is tensile). Its height is free. Values in r²SCAN, PBEsol and LDA are each relaxed again in that functional, on its own lattice. Gaps are between the last filled and the first empty level on four k-points that include Γ, after a search for lower electronic states, and HSE06's are on the r²SCAN+rVV10 structures. Optical permittivities and Born charges are by perturbation theory, on k-points that our DFT code refines. The ions' harmonic response, the stiffness and the Berry phases are by finite differences on the k-point (¼, ¼, ¼).", "definitions": "Permittivities are relative and at fixed strain, stiffnesses are at fixed field, and piezoelectric constants are the proper ones. All are those of one domain, with no part from moving walls, hopping defects or a change of phase. Axis 3 is c, from a cation to the anion that it bonds along c, and the tensors are averaged about it. d33f = e33/C33 and e31f = e31 − e33·C13/C33 are a clamped film's, kt² = e33²/(e33² + ε₀·ε33·C33), and the sound speed is the longitudinal one at open circuit. Stiffnesses are the slopes of the stress in the strained state, and C13 is that of σ3. The effective polar frequency is that at which one vibration with all the Born charges' strength would give the ions' part of the permittivity. The shifts are means along axis 3, for a field or a strain along it, and linearity is tested only there. Coordinations are Hoppe's effective ones.", "known_errors": ["Mean errors of r²SCAN+rVV10 against measurements at room temperature, with marks that were set beforehand: undoped wurtzites' stiffness, 5% on 15 values (mark 10%); undoped wurtzites' piezoelectric constants, 17% on 6 values (mark 20%); undoped wurtzites' static permittivity, 8% on 5 values (mark 15%); AlScN's stiffness, 5% on 14 values (mark 10%) and 8% on 6 changes with doping (mark 50%); AlScN's piezoelectric constants e, 10% on 11 values (mark 20%) and 22% on 2 changes with doping (mark 50%); AlScN's piezoelectric constants d, 13% on 7 values (mark 30%); d33 in wurtzite alloys other than AlScN, 57% on 4 values (mark 30%), which misses; their gain in d33, 37% on 6 changes with doping (mark 50%); AlN alloys' coupling, 36% on 7 values (mark 30%) and 65% on 2 changes with doping (mark 50%), which misses; AlN alloys' sound speed, 6% on 5 values (mark 7%) and 20% on 3 changes with doping (mark 50%); AlN alloys' static permittivity, 19% on 8 values (mark 20%); wurtzites' optical permittivity, 12% on 11 values (mark 10%) and 37% on 5 changes with doping (mark 50%), which misses.", "For AlN and its alloys alone, the sizes were off by these amounts: static permittivity −35 to +15% (9 values); constants e −13 to +24% (14 values); constants d −22 to +28% (9 values); coupling −4 to +94% (7 values); stiffness −16 to +14% (19 values); optical permittivity −6 to −3% (3 values).", "Most alloys' measured values are films' or resonators', and laboratories differ by up to about half, so that error may not all be the method's. Strained films, GaN's piezoelectric constants and hosts other than AlN, GaN and ZnO weren't checked against measurements.", "Against denser k-meshes, in three alloys, the semilocal permittivities, stiffnesses and e33 moved by 0.2% at most, and the shears' e by under 2%.", "In 8 polar cells VASP, along our DFT code's patterns of shifts, differed on average by 12.6% in the ions' part of ε33, 1.2% in e33 and 0.3% in C33.", "In 12 nitride alloys, the standard deviation between two or three quasi-random arrangements was 0 to 8% in e33, 1 to 12% in d33f and 0 to 5% in ε33."], "phases": {"wurtzite": {"static_permittivity_33": {"r²SCAN+rVV10": 9.32, "r²SCAN": 9.35, "PBEsol": 9.94, "LDA": 9.67}, "static_permittivity_11": {"r²SCAN+rVV10": 7.99, "r²SCAN": 8.01, "PBEsol": 8.45, "LDA": 8.23}, "optical_permittivity_33": {"r²SCAN+rVV10": 4.42, "r²SCAN": 4.4, "PBEsol": 4.81, "LDA": 4.7}, "optical_permittivity_11": {"r²SCAN+rVV10": 4.23, "r²SCAN": 4.22, "PBEsol": 4.58, "LDA": 4.49}, "e33_C_per_m2": {"r²SCAN+rVV10": 1.47, "r²SCAN": 1.42, "PBEsol": 1.56, "LDA": 1.62}, "e31_C_per_m2": {"r²SCAN+rVV10": -0.57, "r²SCAN": -0.55, "PBEsol": -0.62, "LDA": -0.65}, "e15_C_per_m2": {"r²SCAN+rVV10": -0.27, "r²SCAN": -0.26, "PBEsol": -0.31, "LDA": -0.33}, "d33f_pm_per_V": {"r²SCAN+rVV10": 3.74, "r²SCAN": 3.63, "PBEsol": 4.3, "LDA": 4.27}, "e31f_C_per_m2": {"r²SCAN+rVV10": -0.98, "r²SCAN": -0.94, "PBEsol": -1.09, "LDA": -1.14}, "thickness_coupling_kt2_percent": {"r²SCAN+rVV10": 6.2, "r²SCAN": 5.9, "PBEsol": 7.1, "LDA": 7.5}, "C33_GPa": {"r²SCAN+rVV10": 392, "r²SCAN": 392, "PBEsol": 362, "LDA": 379}, "C11_GPa": {"r²SCAN+rVV10": 415, "r²SCAN": 414, "PBEsol": 386, "LDA": 404}, "C12_GPa": {"r²SCAN+rVV10": 142, "r²SCAN": 139, "PBEsol": 138, "LDA": 146}, "C13_GPa": {"r²SCAN+rVV10": 110, "r²SCAN": 107, "PBEsol": 109, "LDA": 115}, "C44_GPa": {"r²SCAN+rVV10": 125, "r²SCAN": 125, "PBEsol": 114, "LDA": 118}, "sound_speed_along_c_km_per_s": {"r²SCAN+rVV10": 11.27, "r²SCAN": 11.26, "PBEsol": 10.92, "LDA": 11.07}, "gap_eV": {"r²SCAN+rVV10": 4.92, "r²SCAN": 4.93, "PBEsol": 4.14, "LDA": 4.44, "HSE06": 5.66}, "lattice_constants_A": {"r²SCAN+rVV10": [3.082, 4.94], "r²SCAN": [3.086, 4.946], "PBEsol": [3.091, 4.949], "LDA": [3.067, 4.911]}, "what_explains_them_in_r²SCAN+rVV10": {"c_over_a": 1.603, "mean_u": 0.3814, "least_and_most_buckling_of_a_column_A": [0.56, 0.71], "volume_per_cation_site_A3": 20.32, "density_g_per_cm3": 3.294, "by_element": {"Al": {"coordination": 4.0, "bond_A": 1.886, "bader_charge_e": 2.5, "born_charge_11_33_e": [2.53, 2.69], "shift_against_N_pm_per_MV_per_cm": 0.21, "shift_against_N_pm_per_percent_of_strain": 0.94}, "B": {"coordination": 4.0, "bond_A": 1.666, "bader_charge_e": 2.19, "born_charge_11_33_e": [2.39, 2.33], "shift_against_N_pm_per_MV_per_cm": 0.2, "shift_against_N_pm_per_percent_of_strain": -0.15}, "N": {"coordination": 3.9, "bond_A": 1.87, "bader_charge_e": -2.49, "born_charge_11_33_e": [-2.52, -2.68]}}, "mean_stress_in_the_plane_GPa": 0.0, "effective_polar_frequency_11_33_per_cm": [674, 625], "ions'_part_of_the_permittivity_33": {"linear": 4.9, "between fields of ±1 MV/cm": 4.9}, "with_the_ions_clamped": {"e33_C_per_m2": -0.44, "C33_GPa": 485}, "ions'_part_of_e33_C_per_m2": {"linear": 1.91, "between strains of ±0.5%": 1.91}}}}, "changes": {"from": "AlN with B on 4.17% of the cation sites, stress-free", "the wurtzite phase's static permittivity along c": {"r²SCAN+rVV10": 0.0, "r²SCAN": 0.0, "PBEsol": 0.0, "LDA": 0.0, "methods_agree_on_the_sign": "too close to tell"}, "the wurtzite phase's e33, in C/m²": {"r²SCAN+rVV10": 0.0, "r²SCAN": 0.0, "PBEsol": 0.0, "LDA": 0.0, "methods_agree_on_the_sign": "too close to tell"}, "the wurtzite phase's d33 with its plane clamped, in pm/V": {"r²SCAN+rVV10": 0.0, "r²SCAN": 0.0, "PBEsol": 0.0, "LDA": 0.0, "methods_agree_on_the_sign": "too close to tell"}, "the wurtzite phase's thickness coupling kt², in %": {"r²SCAN+rVV10": 0.0, "r²SCAN": 0.0, "PBEsol": 0.0, "LDA": 0.0, "methods_agree_on_the_sign": "too close to tell"}, "the wurtzite phase's C33, in GPa": {"r²SCAN+rVV10": 0, "r²SCAN": 0, "PBEsol": 0, "LDA": 0, "methods_agree_on_the_sign": "too close to tell"}}, "r²SCAN+rVV10_structure_of_the_wurtzite_phase": {"cell_A": [[9.247, 0.0, 0.0], [0.0, 10.678, 0.0], [0.0, 0.0, 9.879]], "fractional_positions": {"Al": "0.0004 0.9985 0.0000; 0.1680 0.2482 0.0001; 0.9982 0.1661 0.2497; 0.1674 0.4147 0.2504; 0.0033 0.0008 0.5000; 0.1681 0.2439 0.5003; 0.9993 0.1665 0.7509; 0.1667 0.4157 0.7503; 0.0004 0.5003 0.0004; 0.1672 0.7517 0.9998; 0.9969 0.6664 0.2503; 0.1709 0.9183 0.2544; 0.0022 0.5005 0.5003; 0.1712 0.7535 0.5004; 0.9994 0.6676 0.7499; 0.1685 0.9179 0.7438; 0.3342 0.9990 0.9982; 0.4994 0.2498 0.9999; 0.3352 0.1614 0.2538; 0.5007 0.4209 0.2506; 0.4986 0.2452 0.5004; 0.3338 0.1644 0.7443; 0.5013 0.4171 0.7498; 0.3335 0.5000 0.0000; 0.5038 0.7495 0.0036; 0.3375 0.6656 0.2500; 0.5002 0.9153 0.2543; 0.3332 0.4988 0.5010; 0.4974 0.7528 0.4943; 0.3347 0.6670 0.7503; 0.4985 0.9162 0.7432; 0.6654 0.9992 0.9995; 0.8326 0.2514 0.0004; 0.6665 0.1676 0.2503; 0.8318 0.4228 0.2508; 0.6625 0.0014 0.5006; 0.8333 0.2514 0.5002; 0.6669 0.1668 0.7506; 0.8320 0.4185 0.7497; 0.6662 0.5048 0.0046; 0.8291 0.7478 0.0043; 0.8288 0.9128 0.2505; 0.6648 0.5024 0.4939; 0.8316 0.7493 0.4943; 0.6662 0.6670 0.7482; 0.8329 0.9153 0.7496", "B": "0.3339 0.0000 0.5034; 0.6657 0.6679 0.2543", "N": "0.9991 0.9962 0.1928; 0.1687 0.2466 0.1924; 0.9987 0.1666 0.4403; 0.1682 0.4126 0.4417; 0.9990 0.0000 0.6907; 0.1662 0.2489 0.6909; 0.9992 0.1663 0.9426; 0.1668 0.4157 0.9415; 0.0015 0.5000 0.1913; 0.1673 0.7515 0.1923; 0.0030 0.6691 0.4409; 0.1851 0.9262 0.4481; 0.0005 0.5004 0.6916; 0.1674 0.7497 0.6911; 0.9989 0.6680 0.9428; 0.1679 0.9178 0.9363; 0.3361 0.9970 0.1874; 0.4994 0.2519 0.1923; 0.3339 0.1469 0.4478; 0.4981 0.4135 0.4409; 0.3339 0.9997 0.6703; 0.5005 0.2502 0.6910; 0.3341 0.1648 0.9369; 0.5019 0.4175 0.9425; 0.3326 0.4998 0.1905; 0.5181 0.7427 0.1990; 0.3330 0.6651 0.4401; 0.4820 0.9261 0.4473; 0.3334 0.4998 0.6922; 0.5008 0.7490 0.6856; 0.3350 0.6678 0.9429; 0.4993 0.9152 0.9369; 0.6650 0.0001 0.1918; 0.8317 0.2540 0.1915; 0.6673 0.1672 0.4408; 0.8338 0.4189 0.4411; 0.6669 0.0002 0.6910; 0.8332 0.2511 0.6918; 0.6666 0.1664 0.9417; 0.8314 0.4188 0.9423; 0.6657 0.5197 0.1989; 0.8148 0.7403 0.1983; 0.6642 0.6694 0.4208; 0.8325 0.9175 0.4410; 0.6661 0.5017 0.6862; 0.8321 0.7492 0.6865; 0.6661 0.6671 0.9374; 0.8329 0.9146 0.9425"}}, "run_times": ["one phase's search with PET-MAD, and its r²SCAN+rVV10 relaxations in our DFT code (96 atoms): 122 s on 4 vCPUs (AMD EPYC).", "one phase's search with PET-MAD, and its r²SCAN+rVV10 relaxations in our DFT code (96 atoms): 98 s on 8 vCPUs (AMD EPYC).", "one phase's r²SCAN+rVV10 relaxations in our DFT code as a clamped film, with starts and steps from PET-MAD (96 atoms): 122 s on 4 vCPUs (AMD EPYC).", "r²SCAN+rVV10 relaxations and responses to fields and strains, for 1 phase, in our DFT code (96 atoms): 680 s on 8 vCPUs (AMD EPYC).", "the phases relaxed again in r²SCAN, in our DFT code, with steps from PET-MAD (96 atoms): 92 s on 4 vCPUs (AMD EPYC).", "r²SCAN relaxations and responses to fields and strains, for 1 phase, in our DFT code (96 atoms): 448 s on 8 vCPUs (AMD EPYC).", "the phases relaxed again in PBEsol, in our DFT code, with steps from PET-MAD (96 atoms): 75 s on 4 vCPUs (AMD EPYC).", "PBEsol relaxations and responses to fields and strains, for 1 phase, in our DFT code (96 atoms): 415 s on 8 vCPUs (AMD EPYC).", "the phases relaxed again in LDA, in our DFT code, with steps from PET-MAD (96 atoms): 47 s on 4 vCPUs (AMD EPYC).", "LDA relaxations and responses to fields and strains, for 1 phase, in our DFT code (96 atoms): 272 s on 8 vCPUs (AMD EPYC).", "HSE06 single points in our DFT code, with a search for lower electronic states (96 atoms): 19 s on one H200."]}